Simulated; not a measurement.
{"formula": "Sr2Sb2O2Se3", "space_group": "C2/m", "property": "point defect", "of": {"defect": "N on O's site"}, "method": {"name": "r²SCAN supercell at one k-point, searched from several starting structures in PBEsol, corrected for its size, and set against HSE06's band edges", "program": "VASP 6.6.1, with our DFT code for the band edges and the permittivity, and pydefect 0.10.1 for the correction", "known_error": "Twenty-four acceptors' levels were 0.26 eV from measured ones on average, and mostly too deep; formation energies were 0.5 eV off for Schottky and Frenkel pairs, nearly all in halides, and a like calculation of neutral oxygen vacancies was 0.8 eV off."}, "notes": ["Charges from +1 to −1 were calculated, in a supercell of 54 atoms whose images lie 10.1 Å apart. There, at one mean-value k-point, away from Γ, VASP relaxed ten defect structures with PBEsol, and then, with r²SCAN, the best at each charge that the defect held. A relaxation stops, often at its first step in the second functional, once it is predicted to gain under 4 meV more in the first or 8 meV in the second, and that gain is counted. One that runs out of steps may have up to 50 meV left. The size correction (after Kumagai and Oba) uses a static permittivity taken as 9 to over 200 by axis. In our DFT code's perturbation theory with r²SCAN a polar vibration is imaginary, at 20i cm⁻¹, so the crystal has no static permittivity of its own, and that vibration is taken as real and very soft.", "N₂ and O₂ are taken as no richer than at 1000 K and 1 bar, and all else is at 0 K.", "Only the nearest neighbours are listed, so longer bonds may be left out.", "The remaining notes are on the crystal's structure and ground state.", "A measured crystal that otherwise matches it is reported with a distortion to a lower symmetry, which the calculated one lacks."], "caution": "Some of these results are doubtful; see the notes after them.", "values": {"host_band_gap_eV": 1.16, "stable_charges": [0, -1], "transition_levels": [{"charges": "0/-1", "above_valence_band_eV": 0.0, "below_conduction_band_eV": 1.16, "kind": "shallow acceptor"}], "formation_energy_with_fermi_level_at_valence_band_top_eV": {"0": 3.01, "-1": 3.01}, "formation_energy_with_fermi_level_in_mid_gap_eV": 2.43, "growth_for_these_energies": {"favours_the_defect": "most", "chemical_potentials_from_elements_at_0_K_eV": {"N": -1.03, "O": -2.54}, "in_equilibrium_with": ["N₂ gas at 1000 K and 1 bar", "elemental Sb", "solid SrSe from the Materials Project", "solid Sr₃Sb₄Se₉ (structure by analogy)"]}}, "structure": {"cell": {"a": 13.394, "b": 4.036, "c": 9.561, "beta": 123.43}, "sites": [["Sr", "4i", 0.1021, 0, 0.3938], ["Sb", "4i", 0.3082, 0, 0.8553], ["O", "4i", 0.3137, 0, 0.6547], ["Se", "2a", 0, 0, 0], ["Se", "4i", 0.3686, 0, 0.2966]], "relaxed_in": "r²SCAN", "starting_structure": "a calculated one from the Alexandria database"}, "ground_state": {"method": "r²SCAN", "program": "our DFT code", "energy_above_hull_meV_per_atom": 0, "magnetic_order": "none"}, "notes_on_the_results": {"notes": ["By its imaginary polar vibration the perfect crystal would distort at 0 K, and these numbers are for the undistorted form.", "Aligned by the mean electrostatic potential, HSE06's valence-band top lies 0.16 eV below r²SCAN's, and its conduction-band bottom 0.07 eV above r²SCAN's, whose gap is 0.93 eV with the supercell's settings. These values leave out spin–orbit coupling, which narrows the ground state's gap by 0.06 eV. Unless it is said below, a deep level stays put while those edges move, so its depth changes by that edge's shift.", "The level (0/−1) is shallow: no deeper state of its hole was found by a search that began in PBEsol, and a hydrogen-like model with a calculated band mass of 0.37 free-electron masses binds it by under 0.01 eV.", "At a charge of −1, it has 1 Sb at 1.91 Å and 3 Sr at 2.45 to 2.50 Å, where O had 1 Sb at 1.96 Å and 3 Sr at 2.48 to 2.54 Å.", "With the Fermi level at the valence-band top, the formation energy is 4.95 eV at a charge of +1. By these runs that charge is never stable, and in a larger cell the defect may not keep it.", "The remaining notes are on the crystal's structure and ground state.", "Without spin–orbit coupling, a narrow gap in r²SCAN of a compound of Sb, Te, Hg or Tl can be too wide as well as too narrow."]}, "run_times": {"this_property": ["Our DFT code, r²SCAN single point (9 atoms, 48 k-points): 8 s on 4 vCPUs (Intel Xeon).", "Our DFT code, HSE06 single point with band energies (9 atoms, 81 k-points, bands at 6 k-points): 87 s on 16 vCPUs (AMD EPYC).", "Our DFT code, r²SCAN single point with band energies (9 atoms, 108 k-points, bands at 4 k-points): 9 s on 4 vCPUs (AMD EPYC).", "Our DFT code, r²SCAN DFPT Γ-point phonons, permittivity and Born charges with their ground state (9 atoms, 108 k-points, 375-point k-mesh for the density and further k-points of its own for the field's response): 7.3 min on 16 vCPUs (Intel Xeon).", "Our DFT code, r²SCAN DFPT Γ-point phonons with their ground state (9 atoms, 432 k-points): 4.2 min on 16 vCPUs (Intel Xeon).", "pydefect, finite-size charge corrections, 10 runs: 3 to 4 s each on 4 vCPUs (AMD EPYC), summing to 38 s.", "Its runs, timed or not, include those on the perfect crystal, and any on an element, but not those behind its hull of competing phases."]}}